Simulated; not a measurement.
{"formula": "Ti6Rh5Ge", "space_group": "Immm", "property": "magnetic ground state among collinear orders", "method": {"name": "r²SCAN", "program": "dft", "known_error": "On metals with no moment on V to Ni or in an f shell in our tests, it told rightly whether a magnet has a net moment or is an antiferromagnet in 4 of 7, gave moments to 7 of 18 that have no magnetic order, and made weak magnets' moments several times too large. Its competing phases and elements may have used any of our builds. Put on one zero, their energies agreed within 0.13 meV per atom in nine of ten, but about one magnetic run in fifty ended in another state."}, "notes": ["The moments are spins alone, and a site's is that within a sphere whose radius is about 0.4 of its atom's shortest bond.", "A label such as Ti2 counts that element's sites, in the structure's order."], "caution": "Some of these results are doubtful; see the notes after them.", "values": {"magnetic_order": "antiferromagnetic", "kind_of_order_is_decided_in_this_method": true, "net_moment_μB_per_formula_unit": 0.0, "site_moments_μB": {"Ti2": [0.32, -0.32]}, "list_of_orders": [{"order": "the ground state's order (spins opposed in all of the Ti2–Ti2 pairs at 3.49 Å)", "energy_meV_per_magnetic_atom": -3.7}, {"order": "no moments", "energy_meV_per_magnetic_atom": 0}]}, "structure": {"cell": {"a": 4.067, "b": 7.194, "c": 12.141}, "sites": [["Ti", "4g", 0, 0.2418, 0], ["Ti", "8l", 0, 0.2559, 0.3321], ["Rh", "2b", 0, 0.5, 0.5], ["Rh", "4i", 0, 0, 0.1699], ["Rh", "4j", 0.5, 0, 0.3389], ["Ge", "2c", 0.5, 0.5, 0]], "relaxed_in": "r²SCAN", "starting_structure": "a calculated one from the Alexandria database"}, "ground_state": {"method": "r²SCAN", "program": "dft", "energy_above_hull_meV_per_atom": 90}, "notes_on_the_results": {"notes": ["By their coarse meshes of k-points, the list's energies can be several meV off.", "Spins are parallel out to 2.85 Å, and opposed in all of the Ti2–Ti2 pairs at 3.51 Å and in all at 3.68 Å. The spins form (011) layers 0.9 to 2.1 Å apart, two up and two down. DFT often gives a metal weak moments that the real one lacks, so this one's may not be real.", "This is the lowest state found from 14 collinear starts. The list's distances and energies, per magnetic atom, are from rougher runs with fewer k-points, on the structure relaxed from parallel spins. With the two compared states relaxed and with the full k-points, this state lies 5.9 meV per magnetic atom below the state without moments. The atoms that count as magnetic here are 2/3 of the Ti."]}}